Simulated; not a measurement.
{"material": "amorphous SiO₂/largely crystalline HfO₂ with an oxide layer of 50% Po and 50% Ti", "family": "dipole layers between amorphous silica and largely crystalline hafnia", "design": {"dopant": "Po", "codopant": "Ti", "share": 50}, "added_cations_1e14_per_cm2": {"Po": 3.63, "Ti": 3.63}, "method": "Learned potentials made this structure. NEP89 quenched the two films, and PET-MAD relaxed them, and then, with every mass set to 25 u, melted the middle of the stack at 5000 K, held it at 3200 K for 4.5 ps, cooled it to 1400 K in 9 ps and then to 100 K, and relaxed it. r²SCAN at 500 eV (PAW, Γ point, dipole correction) then relaxed it for up to 12 steps, towards 0.12 eV/Å. Atoms tagged 0 stayed where the potentials put them, and those tagged 2 moved as one body. The undoped stacks' and crystalline oxides' values were calculated beforehand in the DFT code, with the same PAW files. A threshold shift is the vacuum step of a blank, which is the same stack with a layer of HfO₂, less this stack's.", "check_against_measurements": "This method missed its check: for six elements, differences between mean shifts were 0.32 V off, where 0.25 was allowed and predicting no change gives 0.44. That supports a large change's direction, and not its size. The other quantities are unchecked. No measured shift was compared for Po. Measured with Ti alone, in other stacks: about +0.25 V for 1 nm of its oxide (Maeng et al., Applied Physics Letters 96, 082905, 2010).", "limits": "There is no silicon channel, gate metal or fixed charge, and the layer was put at the interface by hand. The potentials have no explicit long-range electrostatics. PET-MAD's energies favour large dipoles more than r²SCAN's do, so it probably exaggerates differences between layers. The slab's free faces can set its gap. The melt's height is fixed by an assumed volume for each oxide, which the added thickness mostly repeats.", "note": "This is one small glass. Its step scatters from glass to glass by 0.6 to 1.2 V, depending on the layer, so only the mean of many is a prediction. A state's shares are as the DFT code divides it among the atoms, and another division would give other shares.", "zero_of_the_shifts": "The blank only adds HfO₂ to HfO₂, which should shift nothing, yet its vacuum step lies 0.26 ± 0.05 V from that of the stack with no layer, for an unknown cause. So the zero of these shifts is unsure by about that much, and those from the blank were mostly more negative than the measured ones.", "threshold_shift_of_all_cells_V": {"mean": -0.823, "standard_error": 0.069, "cells": 125, "mean_from_the_stack_with_no_layer": -0.55}, "r2SCAN": {"vacuum_step_hafnia_less_silica_eV": 0.546, "slab_gap_eV": 2.232, "highest_filled_state_shares": {"O": 0.95, "Si": 0.0, "Hf": 0.04, "Po": 0.0, "Ti": 0.0}, "lowest_empty_state_shares": {"O": 0.5, "Si": 0.05, "Hf": 0.0, "Po": 0.45, "Ti": 0.0}, "threshold_shift_V": -2.168, "largest_force_left_eV_per_angstrom": 0.077, "dopants": {"Po": {"effective_coordination_number": 3.51, "oxygen_bond_angstrom": 2.066, "share_of_its_oxygens_on_Si": 0.53, "share_of_its_oxygens_on_Hf": 0.47}, "Ti": {"effective_coordination_number": 4.36, "oxygen_bond_angstrom": 1.868, "share_of_its_oxygens_on_Si": 0.21, "share_of_its_oxygens_on_Hf": 0.79}}, "Si_O_Si_bridges": 39, "oxygens_on_one_Si": 18, "O_O_bonds": 0}, "structure_from_the_learned_potentials": {"cell_angstrom": [10.5, 10.5, 29.0], "elements": "O Si O Si O O O Si Si Si Si O O O O O O O Si O O O O O O O O Si Si O O O Si Si Si Si O O O O O Si O Si Si O O Si O O O Si Si Si O O Si O O O O O O O O O O Si Si O O Si O O O O Hf O Hf O Hf O O O O O O O Hf O O O O Hf O Hf Hf Hf Hf Hf O O O O O O O O Hf Hf O O O O O O O O Hf Hf O O Hf O Hf O O Hf O Hf O Hf O O Hf O Hf O Hf Hf O Hf O O O Po Ti Ti O O O O O O O O Po O Po O Ti Ti O O O Po O O", "tags": "111000110111011110001100110111010010110011110001111000000001000001000001122112111111121221121221221122221211112111222112122222222112112122121122111111111111111111111111", "positions_angstrom": [[4.675, 7.821, 14.029], [9.902, 1.579, 12.629], [6.167, 2.664, 9.522], [8.991, 2.382, 6.288], [5.299, 9.043, 7.187], [9.316, 6.219, 5.202], [7.0, 4.299, 13.808], [5.486, 3.828, 13.549], [4.609, 7.704, 7.77], [8.842, 5.437, 17.123], [5.232, 2.284, 10.808], [8.374, 6.459, 13.347], [9.418, 9.768, 7.549], [5.248, 3.367, 12.012], [6.894, 5.696, 9.624], [10.175, 9.343, 17.449], [4.253, 5.148, 9.607], [3.86, 3.095, 8.075], [1.38, 1.75, 6.647], [6.755, 5.609, 5.194], [7.826, 9.228, 11.511], [4.882, 7.597, 9.359], [10.026, 8.776, 5.201], [5.055, 3.831, 5.935], [0.657, 1.188, 18.158], [8.609, 1.717, 9.985], [8.08, 2.36, 7.642], [5.42, 6.208, 10.07], [9.882, 7.027, 13.496], [10.156, 8.075, 12.286], [10.437, 7.407, 7.399], [5.914, 0.914, 11.299], [5.292, 5.45, 5.868], [2.692, 6.386, 6.219], [2.825, 1.066, 9.394], [8.342, 5.941, 8.827], [4.876, 2.894, 14.704], [9.507, 5.21, 9.719], [0.071, 2.704, 6.56], [8.96, 0.892, 5.583], [1.844, 4.126, 9.585], [7.675, 5.589, 14.532], [0.33, 5.705, 13.371], [9.443, 9.226, 11.375], [9.948, 10.167, 6.051], [8.339, 5.241, 7.387], [8.464, 3.611, 5.369], [7.361, 1.687, 8.949], [10.053, 8.865, 9.879], [10.467, 2.858, 11.605], [3.663, 2.071, 10.384], [4.161, 2.634, 6.553], [5.199, 0.071, 7.702], [8.218, 5.172, 5.768], [0.951, 0.298, 6.048], [2.693, 2.35, 5.881], [10.4, 7.28, 5.768], [2.547, 5.174, 7.312], [3.906, 0.121, 8.68], [10.095, 7.705, 14.932], [8.208, 7.57, 8.668], [5.4, 6.366, 7.235], [3.919, 6.022, 5.184], [6.625, 0.3, 8.409], [1.715, 1.569, 8.21], [1.964, 0.134, 10.404], [4.995, 1.237, 6.576], [9.597, 8.398, 8.399], [3.162, 4.442, 8.64], [3.12, 7.67, 7.113], [1.366, 6.71, 5.367], [4.425, 6.622, 13.01], [4.612, 5.213, 13.867], [1.836, 9.641, 23.811], [1.838, 6.143, 23.816], [2.86, 6.552, 12.513], [1.782, 9.588, 17.491], [1.835, 2.641, 23.812], [6.897, 2.66, 18.058], [10.078, 4.771, 17.972], [9.663, 1.001, 19.596], [0.033, 9.673, 20.124], [0.223, 2.766, 20.145], [5.488, 5.998, 20.144], [8.944, 7.058, 17.367], [4.242, 4.393, 21.802], [5.037, 3.697, 17.698], [9.491, 4.399, 21.801], [2.987, 7.892, 23.387], [7.636, 4.672, 17.964], [5.612, 0.862, 18.059], [9.495, 7.891, 21.802], [8.15, 6.473, 19.865], [2.984, 0.892, 23.384], [6.762, 0.894, 21.998], [2.215, 1.622, 14.703], [0.401, 9.641, 22.282], [5.652, 6.143, 22.286], [4.361, 0.807, 19.67], [9.888, 7.819, 19.306], [9.488, 0.898, 21.799], [1.516, 4.393, 21.997], [9.528, 9.645, 23.75], [9.526, 2.646, 23.752], [7.227, 9.513, 16.307], [9.529, 6.143, 23.758], [5.852, 8.202, 17.966], [3.096, 2.576, 19.514], [7.682, 0.84, 14.851], [6.534, 7.687, 19.75], [6.766, 4.394, 21.996], [0.116, 6.113, 20.215], [8.275, 2.778, 19.632], [3.163, 0.774, 13.129], [4.238, 0.893, 21.802], [7.089, 6.143, 23.815], [4.279, 9.644, 23.76], [4.462, 6.048, 16.749], [4.432, 4.327, 19.586], [8.233, 0.894, 23.384], [9.275, 10.242, 15.017], [4.279, 6.14, 23.755], [8.238, 7.892, 23.386], [1.521, 7.892, 21.996], [2.984, 4.391, 23.386], [7.085, 2.645, 23.813], [6.769, 7.892, 21.998], [5.648, 2.644, 22.286], [7.087, 9.642, 23.812], [3.865, 4.225, 15.984], [5.556, 2.627, 20.121], [5.649, 9.642, 22.287], [2.928, 10.292, 18.908], [2.427, 3.736, 14.056], [0.399, 2.643, 22.283], [8.054, 8.969, 19.251], [8.236, 4.394, 23.385], [1.513, 0.892, 21.995], [9.081, 4.657, 19.77], [0.401, 6.144, 22.286], [5.657, 9.672, 20.156], [5.211, 7.711, 16.074], [4.244, 7.898, 21.805], [4.275, 2.642, 23.754], [6.725, 6.574, 15.375], [10.237, 3.218, 9.592], [2.583, 6.539, 17.482], [9.162, 8.79, 16.106], [1.261, 7.652, 18.26], [4.447, 9.182, 11.633], [8.424, 1.741, 13.204], [5.382, 6.462, 11.683], [10.108, 0.136, 11.87], [2.676, 2.635, 16.48], [7.364, 2.216, 16.199], [2.125, 5.349, 16.262], [1.483, 3.066, 18.341], [1.967, 0.029, 15.749], [2.572, 9.662, 12.138], [2.869, 5.304, 18.879], [6.892, 9.979, 18.082], [6.153, 9.853, 12.12], [6.272, 10.333, 13.792], [8.81, 5.037, 15.56], [8.163, 0.801, 18.26], [1.796, 4.729, 12.455], [0.491, 1.728, 13.803], [3.261, 8.261, 16.764]]}, "structure_after_r2SCAN": {"cell_angstrom": [10.5, 10.5, 29.0], "elements": "O Si O Si O O O Si Si Si Si O O O O O O O Si O O O O O O O O Si Si O O O Si Si Si Si O O O O O Si O Si Si O O Si O O O Si Si Si O O Si O O O O O O O O O O Si Si O O Si O O O O Hf O Hf O Hf O O O O O O O Hf O O O O Hf O Hf Hf Hf Hf Hf O O O O O O O O Hf Hf O O O O O O O O Hf Hf O O Hf O Hf O O Hf O Hf O Hf O O Hf O Hf O Hf Hf O Hf O O O Po Ti Ti O O O O O O O O Po O Po O Ti Ti O O O Po O O", "tags": "111000110111011110001100110111010010110011110001111000000001000001000001122112111111121221121221221122221211112111222112122222222112112122121122111111111111111111111111", "positions_angstrom": [[4.462, 7.873, 13.841], [9.935, 1.596, 12.533], [6.128, 2.694, 9.409], [8.991, 2.382, 6.288], [5.299, 9.043, 7.187], [9.316, 6.219, 5.202], [7.135, 4.482, 13.373], [5.645, 3.91, 13.35], [4.609, 7.704, 7.77], [8.954, 5.354, 16.837], [5.23, 2.314, 10.728], [8.6, 6.597, 13.09], [9.418, 9.768, 7.549], [5.228, 3.474, 11.845], [6.891, 5.669, 9.572], [10.22, 9.315, 17.204], [4.247, 5.149, 9.603], [3.86, 3.095, 8.075], [1.38, 1.75, 6.647], [6.755, 5.609, 5.194], [8.007, 9.228, 11.431], [4.879, 7.585, 9.346], [10.026, 8.776, 5.201], [5.055, 3.831, 5.935], [0.772, 1.133, 17.832], [8.596, 1.776, 9.959], [8.08, 2.36, 7.642], [5.436, 6.199, 10.038], [10.137, 7.03, 13.344], [10.459, 8.169, 12.219], [10.437, 7.407, 7.399], [6.026, 1.016, 11.227], [5.292, 5.45, 5.868], [2.692, 6.386, 6.219], [2.81, 1.015, 9.424], [8.342, 5.941, 8.827], [5.205, 2.946, 14.538], [9.491, 5.181, 9.704], [0.071, 2.704, 6.56], [8.96, 0.892, 5.583], [1.824, 4.11, 9.541], [7.794, 5.721, 14.195], [0.475, 5.649, 13.139], [9.622, 9.252, 11.327], [9.948, 10.167, 6.051], [8.339, 5.241, 7.387], [8.464, 3.611, 5.369], [7.338, 1.7, 8.942], [10.166, 8.836, 9.822], [10.47, 2.902, 11.513], [3.649, 2.069, 10.363], [4.161, 2.634, 6.553], [5.199, 0.071, 7.702], [8.218, 5.172, 5.768], [0.951, 0.298, 6.048], [2.693, 2.35, 5.881], [10.4, 7.28, 5.768], [2.547, 5.174, 7.312], [3.906, 0.121, 8.68], [10.361, 7.621, 14.808], [8.208, 7.57, 8.668], [5.4, 6.366, 7.235], [3.919, 6.022, 5.184], [6.625, 0.3, 8.409], [1.715, 1.569, 8.21], [2.068, 0.026, 10.457], [4.995, 1.237, 6.576], [9.597, 8.398, 8.399], [3.162, 4.442, 8.64], [3.12, 7.67, 7.113], [1.366, 6.71, 5.367], [4.436, 6.6, 12.882], [4.703, 5.233, 13.758], [2.014, 9.554, 23.496], [2.015, 6.056, 23.5], [2.948, 6.412, 12.235], [1.832, 9.53, 17.284], [2.013, 2.554, 23.496], [7.042, 2.6, 17.842], [10.194, 4.618, 17.622], [9.823, 0.927, 19.31], [0.216, 9.598, 19.792], [0.398, 2.683, 19.844], [5.618, 5.9, 19.82], [9.06, 6.967, 17.122], [4.419, 4.306, 21.487], [5.189, 3.646, 17.434], [9.669, 4.312, 21.486], [3.165, 7.805, 23.072], [7.75, 4.611, 17.683], [5.702, 0.813, 17.746], [9.672, 7.804, 21.487], [8.275, 6.378, 19.621], [3.162, 0.804, 23.069], [6.94, 0.807, 21.683], [2.25, 1.556, 14.58], [0.579, 9.554, 21.967], [5.83, 6.056, 21.971], [4.472, 0.768, 19.372], [9.988, 7.743, 19.074], [9.666, 0.811, 21.484], [1.694, 4.306, 21.682], [9.705, 9.558, 23.435], [9.703, 2.559, 23.436], [7.362, 9.505, 16.099], [9.707, 6.056, 23.442], [5.976, 8.126, 17.683], [3.227, 2.511, 19.244], [7.766, 0.719, 14.72], [6.655, 7.585, 19.466], [6.944, 4.307, 21.681], [0.268, 6.003, 19.876], [8.455, 2.718, 19.354], [3.323, 0.761, 13.05], [4.415, 0.806, 21.486], [7.266, 6.056, 23.5], [4.456, 9.557, 23.444], [4.592, 6.02, 16.49], [4.547, 4.25, 19.314], [8.411, 0.806, 23.068], [9.362, 10.094, 14.69], [4.456, 6.054, 23.44], [8.415, 7.805, 23.071], [1.699, 7.805, 21.68], [3.162, 4.304, 23.07], [7.263, 2.558, 23.498], [6.946, 7.804, 21.682], [5.826, 2.557, 21.97], [7.265, 9.555, 23.497], [4.035, 4.162, 15.776], [5.731, 2.565, 19.798], [5.827, 9.555, 21.971], [3.054, 10.226, 18.631], [2.642, 3.623, 13.845], [0.576, 2.556, 21.967], [8.176, 8.856, 18.996], [8.413, 4.306, 23.07], [1.69, 0.805, 21.68], [9.226, 4.599, 19.492], [0.578, 6.057, 21.971], [5.822, 9.628, 19.803], [5.254, 7.715, 15.853], [4.421, 7.812, 21.489], [4.453, 2.556, 23.439], [6.792, 6.72, 14.949], [10.196, 3.222, 9.555], [2.674, 6.484, 17.195], [9.26, 8.7, 15.878], [1.348, 7.588, 17.974], [4.634, 9.244, 11.453], [8.441, 1.699, 13.065], [5.484, 6.488, 11.629], [10.21, 0.212, 11.714], [2.834, 2.565, 16.261], [7.61, 2.152, 16.01], [2.255, 5.308, 15.956], [1.599, 3.019, 18.085], [2.003, -0.113, 15.484], [2.822, 9.581, 12.173], [2.974, 5.176, 18.534], [6.964, 9.928, 17.903], [6.322, 9.897, 11.966], [6.304, 10.242, 13.657], [8.842, 5.07, 15.252], [8.237, 0.717, 18.096], [1.922, 4.61, 12.295], [0.528, 1.787, 13.69], [3.34, 8.228, 16.526]]}, "run_times": ["melt and quench of 2 cells with the learned potential PET-MAD, 64 runs (168 atoms): 2,137 to 4,847 s each on 4 vCPUs (AMD EPYC, Intel Xeon).", "r²SCAN relaxation, 127 runs (168 atoms): 443 to 2,405 s each on 16 vCPUs (AMD EPYC, Intel Xeon).", "HSE06 single point, 4 runs (168 atoms): 873 to 1,854 s each on 16 vCPUs (AMD EPYC, Intel Xeon)."]}